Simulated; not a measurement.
{"formula": "CuPdSe4", "space_group": "P2/c", "property": "plasma frequency and Fermi velocity", "method": {"name": "r²SCAN", "program": "The DFT code and BoltzTraP2 26.3.1", "known_error": "In our tests on 28 metals, its plasma frequencies missed the measured ones by 13% in the median and were mostly too high, most of all in the magnets Fe and FeSn, at 1.7 and 2.6 times the measured."}, "notes": ["BoltzTraP2 interpolated the bands from 1684 irreducible k-points. The sums over the Fermi surface are at 300 K, without spin–orbit coupling. The plasma frequency is Drude's, unscreened. All electrons are taken to have one mean free path λ, which isn't calculated. Correlations that make electrons heavier are left out."], "values": {"plasma_frequency_eV": 2.71, "rms_fermi_velocity_1e5_m_per_s": 2.9, "resistivity_times_mean_free_path_1e-16_ohm_m2": 21.3, "lowest_plasma_frequency_eV": 2.55, "highest_plasma_frequency_eV": 2.99, "resistivity_times_mean_free_path_along_best_axis_1e-16_ohm_m2": 18.6, "resistivity_times_mean_free_path_along_worst_axis_1e-16_ohm_m2": 24.0}, "structure": {"cell": {"a": 7.941, "b": 4.016, "c": 9.182, "beta": 122.71}, "sites": [["Cu", "2e", 0, 0.0332, 0.25], ["Pd", "2b", 0.5, 0.5, 0], ["Se", "4g", 0.1981, 0.4101, 0.7107], ["Se", "4g", 0.2915, 0.0958, 0.5368]], "relaxed_in": "r²SCAN", "starting_structure": "a calculated one from the Alexandria database"}, "ground_state": {"method": "r²SCAN", "program": "dft", "energy_above_hull_meV_per_atom": 50, "magnetic_order": "none"}, "notes_on_the_results": {"notes": ["The plasma frequency is 2.99 eV at 16° from a, 2.59 at 16° from the normal to the ab plane and 2.55 along b, with a root mean square of 2.71. On their own k-mesh, these sums have 0.69 states per eV and atom at the Fermi level.", "The resistivity times λ is 18.6 × 10⁻¹⁶ Ω m² at 14° from a, 22.1 along b and 24.0 at 14° from the normal to the ab plane, with a harmonic mean of 21.3."]}, "run_times": {"this_property": ["r²SCAN single point with band energies, 8 runs (12 atoms, 180 k-points): from 9 s (bands at 91 k-points) to 66 s (bands at 842 k-points) on 16 vCPUs (AMD EPYC), summing to 4.2 min.", "BoltzTraP2, band interpolation and Boltzmann transport, 4 runs (12 atoms, 5 bands): from 3 s (91 irreducible k-points) to 12 s (1,684 irreducible k-points) on 4 vCPUs (AMD EPYC), summing to 22 s.", "Together these used 68 vCPU-minutes."]}}